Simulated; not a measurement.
{"title": "Si in place of Ga, by its depth in H-covered GaN(0001)", "sort": "surface segregation", "process": "epitaxy on GaN from the vapour, or its doping, pretreatment or contamination", "equation": "Si (deep) + Ga (shallow) → Si (shallow) + Ga (deep)", "surface": "H-covered GaN(0001): the face that ends in Ga. Three top atoms in four bear H.", "series": [{"series": "surface segregation, as the dopant changes (its sublattice: cation sites; crystal: GaN; face: (0001); cover: H; with one top atom in four uncovered)", "what_changes": "the dopant", "here": "Si"}, {"series": "surface segregation, as the face changes (dopant: Si; its sublattice: cation sites; crystal: GaN; cover: H)", "what_changes": "the face", "here": "(0001), with one top atom in four uncovered"}], "method": {"slab": "The slab has 10 atomic layers, and was built at the bulk's r²SCAN+rVV10 lattice constants. Its lowest two layers are held, as is the underside's ending of H on three dangling bonds in four and BF₃ on the fourth. The top's reconstruction and cover were chosen, and weren't tested against others. The dopant was relaxed from the lattice's sites, and from those with four neighbours in the lattice also with one bond stretched. No other form, such as an interstitial, was searched for. For this record DFT relaxed all but the 45 held atoms of the slab's 150 (Ga₅₉B₃SiN₆₀H₁₈F₉), in a periodic cell of 11.01 by 11.01 Å at 120° (1.05 nm²) that is 27.5 Å high.", "dft": "Plane-wave PAW DFT in our DFT code, with a cutoff of 570 eV (around which the plane waves fade out), a 2×2 mesh of k-points shifted from Γ by 0.5 and 0.5 of a step, Gaussian smearing of 0.02 eV and a dipole correction. Structures were converged on r²SCAN+rVV10's own forces, to 0.03 eV/Å unless a doubt says otherwise, by our optimiser, in which a learned potential only chooses the next point. Each energy is then a single point with a search for lower electronic states, magnetic ones included. The values in HSE06-D3(BJ), rev-vdW-DF2, RPBE and ωB97M-V are such single points on r²SCAN+rVV10's structures, and not those methods' own minima or saddles. RPBE has no dispersion term, so can put a state that dispersion binds, as it does a large adsorbed molecule, far too high.", "search": "Each slab was relaxed by DFT from the built lattice, with no search for rebuilt forms, so a lower form may exist.", "warnings": "The optimiser's points go through the program's interface for dynamics, which can warn of a trajectory's energy whenever the search jumps to an unrelated structure. A real change of electronic state at a given structure shows against its single point, and is then listed as a doubt."}, "known_errors": ["This sort of step missed our check against measurements. Against 6 measured segregation enthalpies on Si(001) and Ge(001), r²SCAN+rVV10 was off by 0.29 eV on average (53% of their mean size), and too low in 4. On the same structures the error was 0.30 eV (53%) in HSE06-D3(BJ), 0.26 eV (47%) in rev-vdW-DF2, 0.28 eV (51%) in RPBE. Of 9 differences over 0.3 eV between those cases, r²SCAN+rVV10 had the right sign in 8, and was off by 0.39 eV (72%) on average. The references are all one laboratory's, from growth that may not have reached equilibrium, and no compound was checked.", "On our structures, mostly of non-metals, VASP's single points repeated 133 of r²SCAN+rVV10's barriers to 0.008 eV on average (1% of their mean size), and 159 reaction energies to 0.012 eV (1%). A finer k-mesh moved such values by under 0.01 eV on average (under 1%), and by 0.17 eV at most.", "Segregation energies can depend more on the k-mesh than that average, where the dopant gives a carrier. A dopant can also give its carrier to the surface's own states, and its energy then needn't have levelled off by the deep reference's layer.", "Energies are electronic ones, extrapolated to no smearing, with no zero-point, thermal or entropy terms and no spin–orbit coupling. They hold for this slab and coverage, and the slab's size wasn't varied for this case."], "doubts": ["This thin slab has an unscreened field from the crystal's polarisation, which a thick film lacks. It shifts a charged dopant's energy with depth, so these values aren't a thick film's.", "Some of these results are doubtful; see the notes after them."], "values": [{"quantity": "segregation energy to the top atomic layer (a covered site)", "definition": "The neutral slab's energy with the Si atom there, less that with it in the fifth atomic layer, so it's negative where the shallower site is favoured. There is one Si atom to 105 Å² of the face, so neither state is the dilute bulk's. Where a layer has several such sites, the lowest counts. In a covered site the Si atom starts bonded to that site's H.", "eV": {"r²SCAN+rVV10": -0.54, "HSE06-D3(BJ)": -0.62, "rev-vdW-DF2": -0.43, "RPBE": -0.43}, "agreement": "The slab's 3 methods with dispersion agree on the sign, and span 0.19 eV, or 35% of r²SCAN+rVV10's value. RPBE, without dispersion, has the same sign as r²SCAN+rVV10."}, {"quantity": "segregation energy to the top atomic layer (a threefold site)", "definition": "As for the value before, at this site.", "eV": {"r²SCAN+rVV10": -0.18, "HSE06-D3(BJ)": -0.22, "rev-vdW-DF2": -0.03, "RPBE": -0.05}, "agreement": "The slab's 3 methods with dispersion agree on the sign, and span 0.19 eV, or 106% of r²SCAN+rVV10's value. RPBE, without dispersion, has the same sign as r²SCAN+rVV10."}, {"quantity": "segregation energy to the third atomic layer", "definition": "As for the value before, at this site.", "eV": {"r²SCAN+rVV10": -0.51, "HSE06-D3(BJ)": -0.56, "rev-vdW-DF2": -0.45, "RPBE": -0.44}, "agreement": "The slab's 3 methods with dispersion agree on the sign, and span 0.11 eV, or 22% of r²SCAN+rVV10's value. RPBE, without dispersion, has the same sign as r²SCAN+rVV10."}], "states": {"about": "All of these are r²SCAN+rVV10's, unless a key names another method. An atom's number is its place in the cell, and a bonded neighbour is any atom within about 1.3 times the sum of the covalent radii, which at a saddle can be a mere contact. Atoms' moments are Hirshfeld's. A slab's gap and edges are those of the whole thin slab at its k-points, surface states and underside included, so they aren't the material's own. Those points omit Γ, so they can overstate even the slab's gap, and serve only to compare states. The dipole is the whole cell's, and is positive where its positive end is on top.", "each": [{"state": "Si in the top atomic layer (a covered site)", "formula": "Ga₅₉B₃SiN₆₀H₁₈F₉", "forms_relaxed_by_dft": 1, "bonded_neighbours_Å": {"Si6": "H149 1.48, N20 1.76, N17 1.77, N16 1.80"}, "bader_charges_e": {"Si6": 3.06}, "moments_muB": {"cell": 1.0, "Ga10": 0.56}, "gap_eV": {"r²SCAN+rVV10": 1.2, "HSE06-D3(BJ)": 1.74}, "band_edges_from_the_vacuum_eV": {"r²SCAN+rVV10": {"highest_filled": -5.25, "lowest_empty": -4.06}, "HSE06-D3(BJ)": {"highest_filled": -5.45, "lowest_empty": -3.72}}, "dipole_e_Å": 0.57, "positions_Å": "Si6 3.66 3.19 18.88; N16 4.52 1.71 18.34; N17 1.98 3.18 18.33; N20 4.53 4.62 18.33; H149 3.67 3.16 20.36"}, {"state": "Si in the top atomic layer (a threefold site)", "formula": "Ga₅₉B₃SiN₆₀H₁₈F₉", "forms_relaxed_by_dft": 1, "bonded_neighbours_Å": {"Si1": "N13 1.78, N16 1.78, N23 1.78"}, "bader_charges_e": {"Si1": 2.36}, "moments_muB": {"cell": 1.0, "Si1": 0.6}, "gap_eV": {"r²SCAN+rVV10": 1.69, "HSE06-D3(BJ)": 2.33}, "band_edges_from_the_vacuum_eV": {"r²SCAN+rVV10": {"highest_filled": -5.81, "lowest_empty": -4.13}, "HSE06-D3(BJ)": {"highest_filled": -6.14, "lowest_empty": -3.81}}, "dipole_e_Å": 0.53, "positions_Å": "Si1 3.67 0.00 18.89; N13 1.97 0.00 18.34; N16 4.52 1.47 18.34; N23 4.52 -1.47 18.34"}, {"state": "Si in the third atomic layer", "formula": "Ga₅₉B₃SiN₆₀H₁₈F₉", "forms_relaxed_by_dft": 4, "bonded_neighbours_Å": {"Si28": "N16 1.73, N37 1.79, N42 1.79, N40 1.79"}, "bader_charges_e": {"Si28": 3.14}, "moments_muB": {"cell": 1.0, "Ga1": 0.56}, "gap_eV": {"r²SCAN+rVV10": 1.1, "HSE06-D3(BJ)": 1.63}, "band_edges_from_the_vacuum_eV": {"r²SCAN+rVV10": {"highest_filled": -5.41, "lowest_empty": -4.31}, "HSE06-D3(BJ)": {"highest_filled": -5.61, "lowest_empty": -3.99}}, "dipole_e_Å": 0.37, "positions_Å": "N16 4.60 1.61 18.11; Si28 4.59 1.59 16.38; N37 3.74 0.13 15.78; N40 6.27 1.58 15.77; N42 3.74 3.04 15.77"}, {"state": "Si in the fifth atomic layer", "formula": "Ga₅₉B₃SiN₆₀H₁₈F₉", "forms_relaxed_by_dft": 4, "bonded_neighbours_Å": {"Si49": "N37 1.76, N61 1.79, N64 1.79, N71 1.79"}, "bader_charges_e": {"Si49": 3.14}, "moments_muB": {"cell": 1.0, "Ga1": 0.56}, "gap_eV": {"r²SCAN+rVV10": 0.67, "HSE06-D3(BJ)": 1.15}, "band_edges_from_the_vacuum_eV": {"r²SCAN+rVV10": {"highest_filled": -5.3, "lowest_empty": -4.62}, "HSE06-D3(BJ)": {"highest_filled": -5.48, "lowest_empty": -4.34}}, "dipole_e_Å": 0.11, "positions_Å": "N37 3.67 0.00 15.57; Si49 3.67 0.00 13.81; N61 1.99 0.00 13.20; N64 4.51 1.46 13.20; N71 4.51 -1.46 13.20"}]}, "notes_on_the_results": {"doubts": ["In the deep reference an unpaired carrier is trapped on Ga1, 5.3 Å from the dopant. So that is no neutral dopant in the bulk, and each value depends on the reference's depth, through the two charges' attraction."]}, "run_times": ["r²SCAN+rVV10 relaxation in our DFT code, with the learned potential PET-MAD choosing the steps, 10 runs (150 atoms): 662 to 1,439 s each on 16 vCPUs (AMD EPYC).", "r²SCAN+rVV10 single point in our DFT code, with a search for lower electronic states, 10 runs (150 atoms): 274 to 403 s each on 16 vCPUs (AMD EPYC).", "rev-vdW-DF2 single point in our DFT code, with a search for lower electronic states, 4 runs (150 atoms): 221 to 279 s each on 16 vCPUs (AMD EPYC).", "RPBE single point in our DFT code, with a search for lower electronic states, 4 runs (150 atoms): 208 to 261 s each on 16 vCPUs (AMD EPYC).", "HSE06-D3(BJ) single point in our DFT code, with a search for lower electronic states, 4 runs (150 atoms): 28 to 32 s each on one H200.", "ωB97M-V single point in our DFT code, with a search for lower electronic states (150 atoms): 71 s on one H200."]}